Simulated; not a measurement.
{"formula": "Ba3CeVS6", "space_group": "R-3c", "property": "refractive index and optical absorption", "method": {"name": "r²SCAN+rVV10 by independent particles, moved to HSE06's gap, without excitons, local fields, phonons or spin–orbit coupling", "program": "dft"}, "notes": ["HSE06 can open a false gap in a magnetic chalcogenide, pnictide or intermetallic compound of V, Cr, Fe, Co or Ni that is really a metal, or make a real gap far too wide: in one of our tests three times the measured one.", "Coordinates of k are in the reciprocal axes of the conventional cell.", "The remaining notes are on the crystal's structure and ground state.", "r²SCAN leaves the 4f electron of trivalent Ce at the Fermi level, which can make an insulator a metal. A partly filled 4f shell has several states in r²SCAN, and a calculation can end in one that is up to 0.1 eV per atom above the lowest.", "Beside the open 4f shell of trivalent Ce, Eu or Yb, the gap in r²SCAN+rVV10 usually opens at the 4f levels, and was 4 to 8 times too narrow in our tests on five oxides.", "r²SCAN+rVV10 can choose the wrong magnetic order, or give one to a crystal that really has none."], "caution": "Some of these results are doubtful; see the notes after them.", "values": {"refractive_index_at_589_nm": null, "onset_of_direct_absorption_at_1_per_μm_eV": null}, "structure": {"cell": {"a": 12.006, "c": 13.65}, "sites": [["Ba", "18e", 0.3767, 0, 0.25], ["Ce", "6a", 0, 0, 0.25], ["V", "6b", 0, 0, 0], ["S", "36f", 0.0244, 0.1785, 0.3879]], "relaxed_in": "r²SCAN+rVV10", "starting_structure": "a guess, made by putting other elements into another crystal's structure, and relaxing or resizing it with learned potentials"}, "ground_state": {"method": "r²SCAN+rVV10", "program": "dft", "energy_above_hull_meV_per_atom": 0, "magnetic_order": "ferromagnetic", "kind_of_order_is_decided_in_this_method": false}, "notes_on_the_results": {"notes": ["The unshifted direct gap is under 0.15 eV. The dipoles grow as one over that gap, and a shift doesn't shrink them, so the absorption near the edge can be far too high. So none of the figures in these notes is given as a value.", "Optical spectrum by independent particles, in the DFT code with r²SCAN+rVV10, without excitons, local fields, phonons or spin–orbit coupling. Every transition is moved up by 1.44 eV, which makes the least direct gap 1.53 eV, as in HSE06. That is also its band gap, to within 0.02 eV.", "The transition across r²SCAN+rVV10's least direct gap, at the zone-boundary point k = (0.5, 0.5, 0), is forbidden or nearly so: its Kane energy 2|p|²/m is under 0.01 eV. The first one at that point whose mean Kane energy is 1 eV or more lies 2.70 eV higher.", "Averaged over polarisations, absorption reaches 1 per μm (10⁴ cm⁻¹) at 1.54 eV, which is 0.01 eV above the band gap of 1.52 eV, and 10 per μm at 1.69 eV. At 589 nm (2.10 eV) it is 26 per μm.", "Up to 9 eV, the mean ε₂, smoothed by 0.1 eV, has peaks of 12 at 1.8 eV, 3.4 at 4.2 eV, 6.5 at 6.0 eV and 8.2 at 8.0 eV.", "With the ions held, the mean permittivity is 7.02 in the static limit, for a long-wave index of 2.65 and a birefringence of 0.837. At 589 nm the mean refractive index is 1.33 (2.21 across c and 1.18 along c), with a birefringence of 1.020. That photon's energy lies above the direct gap, so the index there is the real part of a complex one, and can change fast with the wavelength. The mean index doesn't rise from 656 nm to 486, where it is 2.79 and 2.05, so it has no Abbe number.", "Sunlight (AM1.5G) offers 28.2 mA/cm² above the band gap of 1.52 eV, of which a film 500 nm thick on a mirror, with no reflection at its front, absorbs 25.9. With only the radiative loss of a perfect absorber with that gap, the film's efficiency would be 29.2%.", "The shift exceeds the gap that it corrects, so the strength of the absorption near the edge is uncertain. In a magnet one shift for all transitions is crude, and those within an ion's own shell, which colour many such crystals, are missing. r²SCAN+rVV10 misplaces the f levels of Ce, so the transitions from or to them are unreliable.", "The remaining notes are on the crystal's structure and ground state.", "The magnetic order is undecided, since the lowest states are too close to rank with confidence.", "The V ions lie on a symmetry axis and, by a rough count from the net moment, may have their d level partly filled, and no run started from a Jahn–Teller distortion that alternates from ion to ion. So r²SCAN+rVV10 could have missed a gap that needs such a distortion, or an order of the orbitals or charges."], "on_the_method": {"known_error": "Our tests don't cover a spectrum that fails its checks."}}, "run_times": {"this_property": ["HSE06 single point with band energies (22 atoms, 3×3×3 k-mesh, bands at 4 k-points, spin-polarised): 19 min on 16 vCPUs (Intel Xeon).", "HSE06 single point with band energies (22 atoms, 3×3×3 k-mesh, bands at 4 k-points, spin-polarised): 9.2 min on 32 vCPUs (Intel Xeon).", "PBEsol+U single point, 9 runs (22 atoms, 2×2×2 k-mesh, spin-polarised): 9 s to 2.4 min each on 4 vCPUs (AMD EPYC), summing to 10 min.", "PBEsol+U search for the lowest filling of the orbitals (22 atoms, 2×2×2 k-mesh, spin-polarised, light settings): 66 s on 4 vCPUs (AMD EPYC).", "r²SCAN+rVV10 single point with independent-particle optics, 2 runs (22 atoms, 160 k-points, spin-polarised): 2.3 min (1 k-point for the optics, 92 empty bands) and 63 min (167 empty bands, k·p interpolation between the k-points) on 16 vCPUs (Intel Xeon).", "Together these used 28 vCPU-hours."]}}